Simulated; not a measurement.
{"formula": "LaCuPF", "space_group": "P4/nmm", "property": "orbital make-up of the electronic states", "method": {"name": "r²SCAN, with Löwdin's projections of the states", "program": "our DFT code", "known_error": "In our tests on 61 crystals, our DFT code and VASP agreed within 0.05 eV on a centre and 1 point on a share nine times in ten, but another choice of orbitals often changes a share by 10 to 60% of itself, and typically moves a centre by 0.1 eV, or by 0.3 for an early metal's d and 0.7 for a metal's p."}, "notes": ["Our DFT code projects the states on free atoms' orbitals, made orthogonal by Löwdin's method, and our own script averages over energy, so counts and shares are approximate.", "A shell's centre is the mean energy of the middle 80% of its filled states, over all its element's atoms, and its marks are the means around their 10% and 90% points. Its count includes its share of the bonds, so a formally empty shell has one too.", "What a shell has below the lowest energy that is counted, as in the 2s bands of N, O and F, is left out, so its count can be short.", "Energies are from the Fermi level, and states are counted down to −12 eV. A shell may have gaps between its marks, so its centre is a mean and needn't be a level. Weight in a distant band can pull a mark far out, and the centre too.", "Densities of states are of both spins, and are converged to about 5%, except beside narrow peaks and in dips. Those at the Fermi level are averaged over about 0.1 eV, so beside a steep edge they take in its tail.", "The rest of the states lies in shells that aren't named, such as most elements' outer s, or in no orbital, as between the atoms. Most metals' empty p shells aren't projected on, so their neighbours' counts and shares take in part of that weight.", "The d shell of La is wide enough to take in part of the neighbours' states, so its weight in the filled states and at the Fermi level can be too high.", "The f shell of La is empty in the free atom, so its count is mixed in from other states, and its weight in the filled states and at the Fermi level depends much on the projection.", "The remaining notes are on the crystal's structure and ground state.", "r²SCAN puts Cu's and Ag's filled d levels too high, so such a compound's gap is typically 0.6 to 1.1 eV too narrow, and can close."], "structure": {"origin_choice": 2, "cell": {"a": 3.923, "c": 8.569}, "sites": [["La", "2c", 0.25, 0.25, 0.3076], ["Cu", "2a", 0.75, 0.25, 0], ["P", "2c", 0.25, 0.25, 0.8374], ["F", "2b", 0.75, 0.25, 0.5]], "relaxed_in": "r²SCAN", "starting_structure": "a calculated one from the Alexandria database"}, "values": {"filled_shells": {"La 5d": {"electrons_per_atom": 1.7, "centre_eV": -4.45, "lower_mark_eV": -9.7, "upper_mark_eV": -1.1}, "La 4f": {"electrons_per_atom": 0.2, "centre_eV": -3.24, "lower_mark_eV": -7.8, "upper_mark_eV": -0.8}, "Cu 3d": {"electrons_per_atom": 9.7, "centre_eV": -3.48, "lower_mark_eV": -4.7, "upper_mark_eV": -1.9}, "P 3p": {"electrons_per_atom": 4.0, "centre_eV": -3.55, "lower_mark_eV": -5.7, "upper_mark_eV": -1.1}, "F 2p": {"electrons_per_atom": 5.5, "centre_eV": -7.47, "lower_mark_eV": -8.1, "upper_mark_eV": -6.7}}, "states_at_the_fermi_level_per_eV_per_atom": 0.043, "mean_states_per_eV_per_atom_in_ranges_from_the_fermi_level": {"−1.5 to 0 eV": 0.3, "−0.3 to 0 eV": 0.046, "0 to 0.3 eV": 0.034, "0 to 1.5 eV": 0.23}, "shares_at_the_fermi_level_percent": {"P 3p": 40, "La 5d": 23, "Cu 3d": 19, "La 4f": 11, "F 2p": 1, "the rest": 6}, "states_at_the_fermi_level_per_eV_per_atom_of_its_element": {"La 5d": 0.039, "La 4f": 0.019, "Cu 3d": 0.034, "P 3p": 0.068, "F 2p": 0.001}}, "ground_state": {"method": "r²SCAN", "program": "our DFT code", "energy_above_hull_meV_per_atom": 0, "magnetic_order": "none"}, "notes_on_the_results": {"notes": ["Within 1.5 eV of the Fermi level the density of states, per eV and atom and averaged over about 0.1 eV, is highest (0.89) at −1.15 eV. It stays above half of that from −1.38 to −0.98 eV. Within 1.5 eV of the Fermi level it is lowest (0.031) at +0.10 eV."]}, "run_times": {"this_property": ["Our DFT code, r²SCAN single point with density of states (8 atoms, 324 k-points, 2,312-point k-mesh for the density of states): 11 s on 16 vCPUs (AMD EPYC)."]}}